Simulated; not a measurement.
{"formula": "NiPdGe", "space_group": "P-62m", "property": "band gap", "method": {"name": "HSE06, without phonons or spin–orbit coupling", "program": "dft", "known_error": "In our tests HSE06 closed several narrow gaps, of up to 0.3 eV, and an optical one of 0.75 eV. A zero can also be false where the real crystal has a lower symmetry."}, "caution": "The crystal's structure or ground state is in some doubt; see the notes after the results.", "structure": {"cell": {"a": 6.224, "c": 3.586}, "sites": [["Ni", "3f", 0.2524, 0, 0], ["Pd", "3g", 0.5964, 0, 0.5], ["Ge", "1b", 0, 0, 0.5], ["Ge", "2c", "1/3", "2/3", 0]], "relaxed_in": "r²SCAN", "starting_structure": "a calculated one from the Alexandria database"}, "values": {"band_gap_eV": 0.0}, "ground_state": {"method": "r²SCAN", "program": "dft", "energy_above_hull_meV_per_atom": 42, "band_gap_eV": 0.0, "magnetic_order": "none"}, "notes_on_the_results": {"notes": ["The remaining notes are on the crystal's structure and ground state.", "The crystal lies 42 meV per atom above another structure of this formula, one from the Materials Project in space group P4/nmm."]}, "run_times": {"this_property": ["HSE06 single point with band energies (9 atoms, 200 k-points, bands at 2 k-points): 51 s on 16 vCPUs (AMD EPYC)."]}}